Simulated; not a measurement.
{"formula": "Sc6CO5", "space_group": "C2/m", "property": "orbital make-up of the electronic states", "method": {"name": "r²SCAN, with Löwdin's projections of the states", "program": "our DFT code", "known_error": "In our tests on 61 crystals, our DFT code and VASP agreed within 0.05 eV on a centre and 1 point on a share nine times in ten, but another choice of orbitals often changes a share by 10 to 60% of itself, and typically moves a centre by 0.1 eV, or by 0.3 for an early metal's d and 0.7 for a metal's p."}, "notes": ["Our DFT code projects the states on free atoms' orbitals, made orthogonal by Löwdin's method, and our own script averages over energy, so counts and shares are approximate.", "A shell's centre is the mean energy of the middle 80% of its filled states, over all its element's atoms, and its marks are the means around their 10% and 90% points. Its count includes its share of the bonds, so a formally empty shell has one too.", "What a shell has below the lowest energy that is counted, as in the 2s bands of N, O and F, is left out, so its count can be short.", "Energies are from the Fermi level, and states are counted down to −12 eV. A shell may have gaps between its marks, so its centre is a mean and needn't be a level. Weight in a distant band can pull a mark far out, and the centre too.", "Densities of states are of both spins, and are converged to about 5%, except beside narrow peaks and in dips. Those at the Fermi level are averaged over about 0.1 eV, so beside a steep edge they take in its tail.", "The rest of the states lies in shells that aren't named, such as most elements' outer s, or in no orbital, as between the atoms. Most metals' empty p shells aren't projected on, so their neighbours' counts and shares take in part of that weight.", "The d shell of Sc is wide enough to take in part of the neighbours' states, so its weight in the filled states and at the Fermi level can be too high."], "values": {"filled_shells": {"Sc 3d": {"electrons_per_atom": 1.7, "centre_eV": -4.11, "lower_mark_eV": -8.2, "upper_mark_eV": -0.3}, "C 2p": {"electrons_per_atom": 3.4, "centre_eV": -3.46, "lower_mark_eV": -4.2, "upper_mark_eV": -3.3}, "O 2p": {"electrons_per_atom": 5.0, "centre_eV": -7.01, "lower_mark_eV": -8.0, "upper_mark_eV": -6.2}}, "states_at_the_fermi_level_per_eV_per_atom": 0.3, "mean_states_per_eV_per_atom_in_ranges_from_the_fermi_level": {"−1.5 to 0 eV": 0.2, "−0.3 to 0 eV": 0.3, "0 to 0.3 eV": 0.33, "0 to 1.5 eV": 0.45}, "shares_at_the_fermi_level_percent": {"Sc 3d": 90, "O 2p": 7, "C 2p": 1, "the rest": 2}, "states_at_the_fermi_level_per_eV_per_atom_of_its_element": {"Sc 3d": 0.54, "C 2p": 0.046, "O 2p": 0.05}}, "structure": {"cell": {"a": 5.485, "b": 9.511, "c": 5.499, "beta": 109.37}, "sites": [["Sc", "4i", 0.245, 0, 0.7565], ["Sc", "8j", 0.2441, 0.1628, 0.2439], ["C", "2a", 0, 0, 0], ["O", "2d", 0, 0.5, 0.5], ["O", "4g", 0, 0.3331, 0], ["O", "4h", 0, 0.1672, 0.5]], "relaxed_in": "r²SCAN", "starting_structure": "a calculated one from the Alexandria database"}, "ground_state": {"method": "r²SCAN", "program": "our DFT code", "energy_above_hull_meV_per_atom": 14, "magnetic_order": "none"}, "notes_on_the_results": {"notes": ["Within 1.5 eV of the Fermi level the density of states, per eV and atom and averaged over about 0.1 eV, is highest (0.55) at the upper end of that range. Within 1.5 eV of the Fermi level it is lowest (0.096) at the lower end of that range."]}, "run_times": {"this_property": ["Our DFT code, r²SCAN single point with density of states (12 atoms, 448 k-points, 2,925-point k-mesh for the density of states): 22 s on 16 vCPUs (AMD EPYC)."]}}